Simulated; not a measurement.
{"formula": "MnHfO4", "space_group": "P2/c", "property": "magnetic ordering temperature, exchange couplings and magnons", "method": {"name": "r²SCAN+U (U = 1.7 eV on Mn) fit to collinear orders' energies, with a classical Monte Carlo", "program": "The DFT code and UppASD 6.0.2", "known_error": "On oxides and fluorides with a U it was mostly too low, and came within a quarter of the measured ordering temperature for 7 of 9 in our first test but only 1 of 11 in a second, where it gave 0.1 to 2 times the measured one, and it was far too high for a ferromagnetic iodide."}, "notes": ["The couplings are from the energies of collinear orders, with the relaxed crystal held. 21 runs were made, in cells of up to 24 atoms. The k-meshes have 40 to 90 points.", "The magnons are from linear spin-wave theory without anisotropy.", "The Curie–Weiss temperature is much rougher than an ordering temperature, and can have the wrong sign where couplings compete.", "A coupling's neighbours are the number of such pairs that an atom of its first site has, on average.", "With the same couplings, quantum spins S would have mean-field and Curie–Weiss temperatures (S + 1)/S times as large as these classical ones.", "With a U the couplings and magnons may still be too strong. Classical spins order too low, which can hide that in the temperature.", "The values leave out spin–orbit coupling.", "The remaining notes are on the crystal's structure and ground state.", "In our tests on oxides, the gap in r²SCAN with a U missed measured ones by 0.5 eV on average, and was about as often too wide as too narrow.", "r²SCAN+U can choose the wrong magnetic order, or give one to a crystal that really has none."], "structure": {"cell": {"a": 4.744, "b": 5.22, "c": 5.016, "beta": 97.87}, "sites": [["Mn", "2e", 0, 0.1629, 0.25], ["Hf", "2f", 0.5, 0.7132, 0.25], ["O", "4g", 0.23, 0.0826, 0.9757], ["O", "4g", 0.259, 0.4033, 0.4015]], "relaxed_in": "r²SCAN+U (U = 1.7 eV on Mn)", "starting_structure": "a calculated one from the Alexandria database"}, "values": {"neel_temperature_K": 61, "mean_field_temperature_K": 97, "curie_weiss_temperature_K": -82, "model_keeps_the_order": true, "magnon_bandwidth_meV": 18, "fastest_magnon_speed_km_per_s": 6.2, "slowest_magnon_speed_km_per_s": 4.1, "mean_spins_with_what_they_induce_μB": {"Mn": 3.0}, "chief_couplings": [{"pair": "Mn–Mn", "distance_Å": 3.03, "neighbours": 2, "spins": "opposed", "J_meV": -8.4}, {"pair": "Mn–Mn", "distance_Å": 4.32, "neighbours": 2, "spins": "parallel", "J_meV": -0.05}, {"pair": "Mn–Mn", "distance_Å": 4.74, "neighbours": 2, "spins": "opposed", "J_meV": -1.6}, {"pair": "Mn–Mn", "distance_Å": 5.02, "neighbours": 2, "spins": "parallel", "J_meV": 0.48}, {"pair": "Mn–Mn", "distance_Å": 5.22, "neighbours": 2, "spins": "opposed", "J_meV": -0.8}, {"pair": "Mn–Mn", "distance_Å": 5.33, "neighbours": 2, "spins": "parallel", "J_meV": 0.34}, {"pair": "Mn–Mn", "distance_Å": 6.16, "neighbours": 2, "spins": "opposed", "J_meV": -0.46}, {"pair": "Mn–Mn", "distance_Å": 6.41, "neighbours": 2, "spins": "opposed", "J_meV": -0.38}, {"pair": "Mn–Mn", "distance_Å": 7.05, "neighbours": 4, "spins": "parallel", "J_meV": 0.09}]}, "ground_state": {"method": "r²SCAN+U", "program": "dft", "energy_above_hull_meV_per_atom": 50, "magnetic_order": "antiferromagnetic"}, "notes_on_the_results": {"notes": ["They are fitted to E = −Σ J e·e over pairs of unit vectors, so a positive J favours parallel spins. There are 10 couplings, out to 7.2 Å, which take in those of longer bonds. Of the couplings, 1 is too small to tell from none, and taken as none. The fit has no separate term for 2 bonds within that reach, the shortest at 5.91 Å, so their couplings are either missing or taken in by others. The fit misses the energies by 0.05 meV per spin, where those energies span 23 meV per spin.", "All of one atom's couplings add up to: Mn +25.1 meV. In such a sum each counts as positive where it favours this order. In the model, parallel spins lie 23 meV per spin above this order, with the structure held.", "In the model this order is stable against every small turn, so no spiral, canting or other order lies lower."]}, "run_times": {"this_property": ["r²SCAN+U single point, 11 runs (spin-polarised): from 13 s (12 atoms, 90 k-points) to 48 s (24 atoms, 40 k-points) on 4 vCPUs (AMD EPYC), summing to 5.2 min.", "r²SCAN+U single point, 10 runs (24 atoms, spin-polarised): from 5 s to 19 s (both of those: 45 k-points) on 16 vCPUs (AMD EPYC), summing to 2.2 min.", "UppASD, classical Heisenberg Monte Carlo temperature scan with the model's ground state and spin waves (4 spins and 40 couplings per cell, supercells of some thousands of spins): 17 s on 16 vCPUs (Intel Xeon).", "Together these used 61 vCPU-minutes."]}}